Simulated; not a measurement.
{"formula": "BaSrInSbO6", "space_group": "F-43m", "property": "electric field gradients and quadrupole couplings", "method": {"name": "r²SCAN", "program": "dft", "known_error": "In our tests on 74 crystals, 83 quadrupole couplings of various elements lay typically 10% from the measured ones, and within 25% four times in five, though small ones can be far off."}, "notes": ["The gradients are for atoms at rest. Vzz is the tensor's principal value of largest size. A coupling is the size of eQVzz/h, for the isotope's tabulated quadrupole moment Q (Stone, IAEA, INDC(NDS)-0833, 2021).", "Spin–orbit coupling is left out, which can move the gradients at and beside In and Sb. In our tests it moved some heavy elements' by next to nothing, and Bi's in Bi₂Se₃ by over half.", "The remaining notes are on the crystal's structure and ground state.", "The gap of an oxide of Zn, Cd, In or tetravalent Sn in r²SCAN is often half the real one."], "values": {"sites": {"Ba": {"Vzz_1e21_V_per_m2": 0.0}, "Sr": {"Vzz_1e21_V_per_m2": 0.0}, "In": {"Vzz_1e21_V_per_m2": 0.0}, "Sb": {"Vzz_1e21_V_per_m2": 0.0}, "O": {"Vzz_1e21_V_per_m2": 10.2, "asymmetry": 0.15, "Vzz_axis": "along ⟨100⟩ (along its bonds to In and Sb)", "isotope": "17O", "quadrupole_coupling_size_MHz": 6.28, "highest_NQR_line_MHz": 1.88}}}, "structure": {"cell": {"a": 8.221}, "sites": [["Ba", "4a", 0, 0, 0], ["Sr", "4b", 0.5, 0.5, 0.5], ["In", "4c", 0.25, 0.25, 0.25], ["Sb", "4d", 0.75, 0.75, 0.75], ["O", "24g", 0.5095, 0.25, 0.25]], "relaxed_in": "r²SCAN", "starting_structure": "a calculated one from the Materials Project"}, "ground_state": {"method": "r²SCAN", "program": "dft", "energy_above_hull_meV_per_atom": 24, "magnetic_order": "none"}, "notes_on_the_results": {"notes": ["Among the atoms of O, Vzz lies along 3 different directions.", "By Löwdin's projections, O's p orbital along the axis of Vzz holds 1.52 electrons, and the two across it 1.78 each on average. These counts move charge from anions to cations, so they compare only between sites with like neighbours, and to about 0.03 electron. In our tests such counts followed large changes of a gradient, but not always those of about 10%."]}, "run_times": {"this_property": ["r²SCAN single point with electric field gradients (10 atoms, 7×7×7 k-mesh): 9 s on 4 vCPUs (AMD EPYC).", "r²SCAN single point (10 atoms, 7×7×7 k-mesh): 9 s on 4 vCPUs (AMD EPYC).", "Together these used 72 vCPU-seconds."]}}